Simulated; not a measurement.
{"formula": "Er2SiO4S", "space_group": "Cmce", "property": "dielectric response", "method": {"name": "r²SCAN perturbation theory, at 0 K", "program": "our DFT code", "known_error": "In our tests against measurements, in r²SCAN, electronic permittivities of main-group and closed-shell compounds were typically 4% too high (65 crystals), and static ones under 20 were 4% off (85, mostly measured at room temperature); in oxides with 4f in the core, three electronic ones were within 7% and four static ones under 30 were 1 to 22% off."}, "notes": ["The indices and the reflectance, at normal incidence, hold well below the gap and above the vibrations, and the polarisability is by Clausius and Mossotti's relation. A single permittivity is a mean over directions, and the single index and the reflectance follow from the mean electronic permittivity. The principal indices are listed lowest first, and the birefringence is their spread.", "Tensors have x along a and y in the plane of a and b, and a Born tensor is that of the atom at its site's listed position, with a row for each direction of the field. An element's sites are numbered in the structure's order.", "The listed frequencies are harmonic, at Γ and transverse, with each degenerate set given once. Stability away from Γ wasn't calculated.", "The remaining notes are on the crystal's structure and ground state.", "Er is calculated as trivalent, with its 4f electrons held in the core, so their moment and levels are left out. Its PAW file is pslibrary's, regenerated with an added f projector that was set by agreement with VASP.", "The gap in r²SCAN is usually too narrow, but the 4f levels that are left out, above all Pr's and Tb's, can really lie inside a wide gap, and make the real one narrower still."], "structure": {"cell": {"a": 10.639, "b": 12.254, "c": 6.8}, "sites": [["Er", "8e", 0.25, 0.0604, 0.25], ["Er", "8f", 0, 0.1727, 0.5222], ["Si", "8e", 0.25, 0.3138, 0.25], ["O", "16g", 0.1268, 0.2359, 0.2632], ["O", "16g", 0.225, 0.1063, 0.5638], ["S", "8f", 0, 0.0083, 0.2462]], "relaxed_in": "r²SCAN", "starting_structure": "a calculated one from the Materials Project"}, "values": {"static_permittivity": 12.9, "electronic_permittivity": 4.1, "ionic_permittivity": 8.82, "refractive_index": 2.03, "principal_refractive_indices": [1.994, 2.011, 2.072], "birefringence": 0.077, "reflectance_below_the_gap": 0.115, "electronic_polarisability_Å3_per_formula_unit": 13.5, "static_permittivity_tensor": [[15.0, 0, 0], [0, 12.6, 0], [0, 0, 11.1]], "electronic_permittivity_tensor": [[4.29, 0, 0], [0, 3.98, 0], [0, 0, 4.04]], "born_charges_e": [{"site": "Er1", "mean": 3.84, "tensor": [[4.35, 0, -0.5], [0, 3.44, 0], [-0.7, 0, 3.74]]}, {"site": "Er2", "mean": 3.63, "tensor": [[3.42, 0, 0], [0, 3.62, -0.07], [0, 0.06, 3.84]]}, {"site": "Si", "mean": 3.27, "tensor": [[3.27, 0, 0.42], [0, 3.57, 0], [0.23, 0, 2.98]]}, {"site": "O1", "mean": -2.13, "tensor": [[-2.27, -0.18, 0.06], [-0.24, -2.35, 0.57], [0.07, 0.5, -1.78]]}, {"site": "O2", "mean": -2.22, "tensor": [[-1.91, 0.02, -0.13], [0.05, -2.06, -0.29], [-0.15, -0.32, -2.68]]}, {"site": "S", "mean": -2.04, "tensor": [[-2.67, 0, 0], [0, -1.82, 0], [0, 0.08, -1.64]]}], "infrared_active_frequencies_cm-1": [85, 88, 97, 104, 131, 137, 137, 181, 188, 191, 196, 205, 216, 224, 247, 257, 291, 291, 299, 312, 334, 354, 411, 443, 443, 498, 531, 534, 536, 893, 902, 903, 962, 974, 986], "permittivity_that_each_adds": [0.0, 0.03, 0.23, 0.02, 0.0, 0.23, 0.17, 0.35, 1.04, 2.88, 0.06, 0.04, 0.68, 0.84, 0.96, 0.0, 0.0, 0.24, 0.01, 0.14, 0.0, 0.0, 0.01, 0.04, 0.11, 0.01, 0.07, 0.04, 0.13, 0.01, 0.07, 0.17, 0.07, 0.14, 0.01], "other_optical_frequencies_cm-1": [61, 83, 83, 90, 108, 113, 117, 118, 120, 125, 132, 137, 161, 165, 174, 189, 198, 205, 206, 211, 222, 224, 246, 250, 261, 270, 278, 278, 296, 297, 305, 307, 326, 333, 346, 352, 358, 382, 384, 421, 455, 468, 491, 526, 560, 561, 579, 594, 880, 885, 896, 900, 931, 945, 946, 969, 982, 991], "highest_polar_longitudinal_frequency_cm-1": 1034}, "ground_state": {"method": "r²SCAN", "program": "our DFT code", "energy_above_hull_meV_per_atom": 3, "magnetic_order_without_4f_moments": "none"}, "notes_on_the_results": {"notes": ["Of the 8.82 that the ions add to the mean permittivity, 2.88 comes from the vibration at 191 cm⁻¹ (kinetic energy 48% O, 28% Er, 13% Si and 11% S), 1.04 from that at 188 cm⁻¹ (36% O, 33% Er and 29% S) and 0.96 from that at 247 cm⁻¹ (56% O, 21% Er and 20% Si). The lowest vibration that adds 0.1 or more is at 97 cm⁻¹ (95% Er), and adds 0.23. The polar vibrations' mean frequency, weighted by what each adds and taken over inverse squares, is 199 cm⁻¹.", "The lowest optical vibration's kinetic energy is 88% Er, and the highest one's 62% O and 38% Si.", "The structure's symmetry forbids piezoelectricity."]}, "run_times": {"this_property": ["Our DFT code, r²SCAN DFPT Γ-point phonons, permittivity and Born charges with their ground state (32 atoms, 24 k-points, 192-point k-mesh for the field's response in a reduced basis): 8.9 min on 16 vCPUs (AMD EPYC)."]}}